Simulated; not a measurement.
{"formula": "Ti5FeCo4", "space_group": "P4/mmm", "property": "magnetocrystalline anisotropy and orbital moments", "method": {"name": "r²SCAN with spin–orbit coupling, in the projected form, by second variation, summed by tetrahedra", "program": "dft", "known_error": "On 20 ferromagnetic metals in our tests, given their measured structures and orders, it had the measured easy direction for 16 and the anisotropy constant within a factor of two for 10, but another order can reverse its sign. r²SCAN has no unique form for spins that can tilt. On 60 random magnets with small cells, in the DFT code but with smearing, older PAW data and coarser k-meshes, the spin–orbit part in its multicollinear form, which we trust less, differed from the projected form's by a median of 21%, and had the other sign for 6. In the projected form, second variation came within 10% of self-consistent runs for 56 of the 58 of those that had both."}, "notes": ["The anisotropy is for 0 K, and includes the dipolar energy. We haven't tested the orbital moments against measurements.", "An element's sites are numbered as they come in the structure.", "The remaining notes are on the crystal's structure and ground state.", "r²SCAN puts the magnetic metals Cr, Fe and Co too low in energy beside many of their compounds, so one that has been made can seem unstable, most of all where that element is among its competing phases.", "r²SCAN can give a metal moments that are too large, or that the real one lacks, and can choose the wrong order."], "caution": "Some of these results are doubtful; see the notes after them.", "structure": {"cell": {"a": 2.987, "c": 14.921}, "sites": [["Ti", "1a", 0, 0, 0], ["Ti", "2g", 0, 0, 0.2006], ["Ti", "2g", 0, 0, 0.402], ["Fe", "1d", 0.5, 0.5, 0.5], ["Co", "2h", 0.5, 0.5, 0.0999], ["Co", "2h", 0.5, 0.5, 0.299]], "relaxed_in": "r²SCAN", "starting_structure": "a calculated one from the Alexandria database"}, "values": {"anisotropy_constant_MJ_per_m3": -0.007, "anisotropy_energy_meV_per_magnetic_atom": -0.0012, "easy_plane_at_right_angles_to": "c", "direction_is_clear_of_the_k_point_error": true, "field_that_turns_it_out_of_the_plane_T": 0.056, "spin_magnetisation_T": 0.32, "orbital_moments_μB": {"spins along c": {"Ti1": -0.012, "Ti2": -0.013, "Ti3": -0.014, "Fe": 0.024, "Co1": 0.043, "Co2": 0.044}, "spins along a": {"Ti1": -0.012, "Ti2": -0.013, "Ti3": -0.014, "Fe": 0.023, "Co1": 0.043, "Co2": 0.044}}}, "ground_state": {"method": "r²SCAN", "program": "dft", "energy_above_hull_meV_per_atom": 3, "magnetic_order": "ferrimagnetic"}, "notes_on_the_results": {"notes": ["Spin–orbit coupling is added to the collinear state by second variation. In r²SCAN the spin moments within atomic spheres are Ti1 −0.29, Ti2 −0.31, Ti3 −0.53, Fe 1.50, Co1 1.40, Co2 1.39 μB. The magnetic atoms are taken to be those of Fe, Co1 and Co2.", "The spins lie in the plane at right angles to c. Along c they cost 0.0012 meV per magnetic atom more, so K = −0.0070 MJ/m³, to within about 0.0030 from the k-points and how they are summed.", "In meV per magnetic atom, the energy along a less that along c is made of −0.0019 from spin–orbit coupling in second variation with smearing, +0.0009 from removing the smearing and −0.0002 from the dipolar fields between the atoms (without a sample's shape). Half the change in each element's spin–orbit energy is Ti −0.0015, Fe −0.0034, Co +0.0031. That splits what two elements cause together equally between them, and would add up to the first part if second order were exact.", "Orbital moments are means over a site's atoms, projected on orthogonalised (Löwdin) atomic orbitals, in second variation, and positive where parallel to the atom's spin.", "As a magnet it has no easy axis, and so no magnetic hardness.", "The elements' parts nearly cancel, so second variation may be far off a self-consistent result.", "The dipolar part is summed over the spin density of the run without spin–orbit coupling. It leaves out each atom's field on itself, taking an atom to be all the points that lie nearest to it. With touching spheres as the atoms, it would be −0.0003 meV per magnetic atom, in place of −0.0002.", "In its projected form, r²SCAN sees the spin density only along the direction that is being tested, so a tilt of the spins away from that direction has no exchange field.", "The finest k-mesh has 4,056 points. The directions' energies are summed on it by tetrahedra, which have no smearing but converge more slowly with the k-mesh. The density, the spin and orbital moments and the elements' shares have a Gaussian smearing of 0.1 eV. The PAW data and the cutoff, of 561 eV, are the defaults of the DFT code."]}, "run_times": {"this_property": ["r²SCAN single point (10 atoms, 507 k-points, spin-polarised): 45 s on 4 vCPUs (Intel Xeon).", "NumPy and SciPy, dipolar sum over the spin density: 8 s on 4 vCPUs (Intel Xeon).", "r²SCAN single point with force-theorem magnetic anisotropy, continued from the converged state (10 atoms, 507 k-points, 4,056-point k-mesh for the non-self-consistent bands, spin-polarised): 8.0 min on 4 vCPUs (Intel Xeon).", "Together these used 35 vCPU-minutes."]}}